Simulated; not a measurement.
{"series": "A molecule breaks one of a surface atom's bonds (the etchant: HF; the surface: amorphous SiO₂ with 4.1 OH per nm²; the site: 1; the bond: to *O (a back bond); the atom's end groups: F; the atom's bonds to the solid: 3)", "what_changes": "the proton's relay", "about": "These values are gathered from the members' own records, and the series may have further members that aren't given here. A pair of members is compared in the methods that have both. The methods disagree on it if two put it in opposite orders, each by more than any stated margin, and it's otherwise too close to tell if one is within that margin. Signs are counted likewise. A percentage is null where the mean size is within the margin. Agreement between methods doesn't show that they're right.", "quantities": [{"quantity": "the barrier from the lowest earlier minimum on the surface to the saddle, in eV", "methods_and_checks": ["Plane-wave PAW DFT on slabs in VASP 6.6.1, with no zero-point terms. A learned potential proposed the structures, r²SCAN+rVV10 converged them, and any other method is a single point on those. Where 17 saddles from the same search were set against experiments, mostly for small molecules on silicon and metals, r²SCAN+rVV10's energy from the gas was off by 0.38 eV on average (70% of their mean size), and too low in 16. Against seven measured activation energies of eliminations from silanes, halodisilanes and germanes in the gas, r²SCAN+rVV10 with zero-point terms was off by 0.18 eV on average (8%), and missed our mark on the changes between like reactions (0.28 eV off, or about 100% of their mean size). On those molecules ωB97M-V (7%) and CCSD(T) (5%) met our marks. The highest step of one atom's removal didn't predict the measured activation energies of eight whole etches of Si and SiO₂, and missed our mark. Three of those, all by halogens or their atoms, had a stage for which no path to a stable product was found, and the other five were off by 0.8 eV on average (about 80%). These checks, and any counts of repeated searches, are from calculations in our DFT code, another code. The quickest 26 of 28 steps that were searched afresh in both codes had the same sort of outcome, though in one a search found only a part of the path. Their r²SCAN+rVV10 barriers and other energies differed by a mean 0.018 eV (under 2%), and by at most 0.05 eV but for two reaction energies (0.13 and 0.28 eV), whose searches probably found different products. The other 2 weren't compared. RPBE has no dispersion term, so can put a state that dispersion binds, as it does a large adsorbed molecule, far too high. The methods' agreement is therefore also counted without it. A value “on a cluster” is a hybrid's on the slab, corrected to the named method on a cluster that is cut from it, and so isn't independent of that hybrid's."]}, {"quantity": "the largest rise on the whole way from the reactants to the products, any desorption included, in eV", "methods_and_checks": ["Plane-wave PAW DFT on slabs in VASP 6.6.1, with no zero-point terms. A learned potential proposed the structures, r²SCAN+rVV10 converged them, and any other method is a single point on those. Where 17 saddles from the same search were set against experiments, mostly for small molecules on silicon and metals, r²SCAN+rVV10's energy from the gas was off by 0.38 eV on average (70% of their mean size), and too low in 16. Against seven measured activation energies of eliminations from silanes, halodisilanes and germanes in the gas, r²SCAN+rVV10 with zero-point terms was off by 0.18 eV on average (8%), and missed our mark on the changes between like reactions (0.28 eV off, or about 100% of their mean size). On those molecules ωB97M-V (7%) and CCSD(T) (5%) met our marks. The highest step of one atom's removal didn't predict the measured activation energies of eight whole etches of Si and SiO₂, and missed our mark. Three of those, all by halogens or their atoms, had a stage for which no path to a stable product was found, and the other five were off by 0.8 eV on average (about 80%). These checks, and any counts of repeated searches, are from calculations in our DFT code, another code. The quickest 26 of 28 steps that were searched afresh in both codes had the same sort of outcome, though in one a search found only a part of the path. Their r²SCAN+rVV10 barriers and other energies differed by a mean 0.018 eV (under 2%), and by at most 0.05 eV but for two reaction energies (0.13 and 0.28 eV), whose searches probably found different products. The other 2 weren't compared. RPBE has no dispersion term, so can put a state that dispersion binds, as it does a large adsorbed molecule, far too high. The methods' agreement is therefore also counted without it. A value “on a cluster” is a hybrid's on the slab, corrected to the named method on a cluster that is cut from it, and so isn't independent of that hybrid's."]}, {"quantity": "the saddle's energy from the gas, in eV", "methods_and_checks": ["Plane-wave PAW DFT on slabs in VASP 6.6.1, with no zero-point terms. A learned potential proposed the structures, r²SCAN+rVV10 converged them, and any other method is a single point on those. Where 17 saddles from the same search were set against experiments, mostly for small molecules on silicon and metals, r²SCAN+rVV10's energy from the gas was off by 0.38 eV on average (70% of their mean size), and too low in 16. Against seven measured activation energies of eliminations from silanes, halodisilanes and germanes in the gas, r²SCAN+rVV10 with zero-point terms was off by 0.18 eV on average (8%), and missed our mark on the changes between like reactions (0.28 eV off, or about 100% of their mean size). On those molecules ωB97M-V (7%) and CCSD(T) (5%) met our marks. The highest step of one atom's removal didn't predict the measured activation energies of eight whole etches of Si and SiO₂, and missed our mark. Three of those, all by halogens or their atoms, had a stage for which no path to a stable product was found, and the other five were off by 0.8 eV on average (about 80%). These checks, and any counts of repeated searches, are from calculations in our DFT code, another code. The quickest 26 of 28 steps that were searched afresh in both codes had the same sort of outcome, though in one a search found only a part of the path. Their r²SCAN+rVV10 barriers and other energies differed by a mean 0.018 eV (under 2%), and by at most 0.05 eV but for two reaction energies (0.13 and 0.28 eV), whose searches probably found different products. The other 2 weren't compared. RPBE has no dispersion term, so can put a state that dispersion binds, as it does a large adsorbed molecule, far too high. The methods' agreement is therefore also counted without it. A value “on a cluster” is a hybrid's on the slab, corrected to the named method on a cluster that is cut from it, and so isn't independent of that hybrid's."]}, {"quantity": "the adsorption energy, in eV", "methods_and_checks": ["Plane-wave PAW DFT on slabs in VASP 6.6.1, with no zero-point terms. A learned potential proposed the structures, r²SCAN+rVV10 converged them, and any other method is a single point on those. Where 17 saddles from the same search were set against experiments, mostly for small molecules on silicon and metals, r²SCAN+rVV10's energy from the gas was off by 0.38 eV on average (70% of their mean size), and too low in 16. Against seven measured activation energies of eliminations from silanes, halodisilanes and germanes in the gas, r²SCAN+rVV10 with zero-point terms was off by 0.18 eV on average (8%), and missed our mark on the changes between like reactions (0.28 eV off, or about 100% of their mean size). On those molecules ωB97M-V (7%) and CCSD(T) (5%) met our marks. The highest step of one atom's removal didn't predict the measured activation energies of eight whole etches of Si and SiO₂, and missed our mark. Three of those, all by halogens or their atoms, had a stage for which no path to a stable product was found, and the other five were off by 0.8 eV on average (about 80%). These checks, and any counts of repeated searches, are from calculations in our DFT code, another code. The quickest 26 of 28 steps that were searched afresh in both codes had the same sort of outcome, though in one a search found only a part of the path. Their r²SCAN+rVV10 barriers and other energies differed by a mean 0.018 eV (under 2%), and by at most 0.05 eV but for two reaction energies (0.13 and 0.28 eV), whose searches probably found different products. The other 2 weren't compared. RPBE has no dispersion term, so can put a state that dispersion binds, as it does a large adsorbed molecule, far too high. The methods' agreement is therefore also counted without it. A value “on a cluster” is a hybrid's on the slab, corrected to the named method on a cluster that is cut from it, and so isn't independent of that hybrid's."], "members": [{"member": "MeOH", "note": "Its own record lists a doubt. It counts from a form of the surface 0.25 eV below the prepared one.", "r²SCAN+rVV10": -1.4, "CCSD(T) on a cluster": -1.18, "HSE06-D3(BJ)": -1.26, "rev-vdW-DF2": -1.32, "RPBE": -0.39, "ωB97M-V on a cluster": -1.22}, {"member": "iPrOH", "note": "Its own record lists a doubt. It counts from a form of the surface 0.25 eV below the prepared one.", "r²SCAN+rVV10": -1.54, "CCSD(T) on a cluster": -1.38, "HSE06-D3(BJ)": -1.47, "rev-vdW-DF2": -1.45, "RPBE": -0.4, "ωB97M-V on a cluster": -1.43}], "agreement": {"margin": 0.03, "all methods but CCSD(T) on a cluster and RPBE and ωB97M-V on a cluster": {"on_each_member's_sign": {"agree": 2, "disagree": 0}, "on_each_pair's_order": {"agree": 1, "disagree": 0}}, "all methods": {"on_each_member's_sign": {"agree": 2, "disagree": 0}, "on_each_pair's_order": {"agree": 0, "disagree": 0, "too_close_to_tell": 1}}, "HSE06-D3(BJ) against r²SCAN+rVV10": {"on_each_member's_sign": {"agree": 2, "disagree": 0}, "on_each_pair's_order": {"agree": 1, "disagree": 0}, "mean_difference": 0.105, "mean_absolute_difference_as_percent_of_the_mean_size": 7.1, "mean_absolute_difference_in_changes_between_members_as_percent_of_their_mean_size": 50.0}, "rev-vdW-DF2 against r²SCAN+rVV10": {"on_each_member's_sign": {"agree": 2, "disagree": 0}, "on_each_pair's_order": {"agree": 1, "disagree": 0}, "mean_difference": 0.085, "mean_absolute_difference_as_percent_of_the_mean_size": 5.8, "mean_absolute_difference_in_changes_between_members_as_percent_of_their_mean_size": 7.1}, "CCSD(T) on a cluster against r²SCAN+rVV10": {"on_each_member's_sign": {"agree": 2, "disagree": 0}, "on_each_pair's_order": {"agree": 1, "disagree": 0}, "mean_difference": 0.19, "mean_absolute_difference_as_percent_of_the_mean_size": 12.9, "mean_absolute_difference_in_changes_between_members_as_percent_of_their_mean_size": 42.9}, "RPBE against r²SCAN+rVV10": {"on_each_member's_sign": {"agree": 2, "disagree": 0}, "on_each_pair's_order": {"agree": 0, "disagree": 0, "too_close_to_tell": 1}, "mean_difference": 1.07, "mean_absolute_difference_as_percent_of_the_mean_size": 73.1, "mean_absolute_difference_in_changes_between_members_as_percent_of_their_mean_size": 92.9}, "ωB97M-V on a cluster against r²SCAN+rVV10": {"on_each_member's_sign": {"agree": 2, "disagree": 0}, "on_each_pair's_order": {"agree": 1, "disagree": 0}, "mean_difference": 0.145, "mean_absolute_difference_as_percent_of_the_mean_size": 9.9, "mean_absolute_difference_in_changes_between_members_as_percent_of_their_mean_size": 50.0}}}, {"quantity": "the reaction energy, in eV", "methods_and_checks": ["Plane-wave PAW DFT on slabs in VASP 6.6.1, with no zero-point terms. A learned potential proposed the structures, r²SCAN+rVV10 converged them, and any other method is a single point on those. Where 17 saddles from the same search were set against experiments, mostly for small molecules on silicon and metals, r²SCAN+rVV10's energy from the gas was off by 0.38 eV on average (70% of their mean size), and too low in 16. Against seven measured activation energies of eliminations from silanes, halodisilanes and germanes in the gas, r²SCAN+rVV10 with zero-point terms was off by 0.18 eV on average (8%), and missed our mark on the changes between like reactions (0.28 eV off, or about 100% of their mean size). On those molecules ωB97M-V (7%) and CCSD(T) (5%) met our marks. The highest step of one atom's removal didn't predict the measured activation energies of eight whole etches of Si and SiO₂, and missed our mark. Three of those, all by halogens or their atoms, had a stage for which no path to a stable product was found, and the other five were off by 0.8 eV on average (about 80%). These checks, and any counts of repeated searches, are from calculations in our DFT code, another code. The quickest 26 of 28 steps that were searched afresh in both codes had the same sort of outcome, though in one a search found only a part of the path. Their r²SCAN+rVV10 barriers and other energies differed by a mean 0.018 eV (under 2%), and by at most 0.05 eV but for two reaction energies (0.13 and 0.28 eV), whose searches probably found different products. The other 2 weren't compared. RPBE has no dispersion term, so can put a state that dispersion binds, as it does a large adsorbed molecule, far too high. The methods' agreement is therefore also counted without it. A value “on a cluster” is a hybrid's on the slab, corrected to the named method on a cluster that is cut from it, and so isn't independent of that hybrid's. A relay comes back unchanged, so it can't change this energy. Any differences here only show which forms of the surface and the product each case's search found."], "members": [{"member": "MeOH", "note": "Its own record lists a doubt. It counts from a form of the surface 0.25 eV below the prepared one.", "r²SCAN+rVV10": -1.38, "CCSD(T) on a cluster": -1.28, "HSE06-D3(BJ)": -1.3, "rev-vdW-DF2": -1.29, "RPBE": -1.24, "ωB97M-V on a cluster": -1.29}, {"member": "iPrOH", "note": "Its own record lists a doubt. It counts from a form of the surface 0.25 eV below the prepared one.", "r²SCAN+rVV10": -1.36, "CCSD(T) on a cluster": -1.33, "HSE06-D3(BJ)": -1.35, "rev-vdW-DF2": -1.31, "RPBE": -1.32, "ωB97M-V on a cluster": -1.36}], "agreement": {"margin": 0.03, "all methods but CCSD(T) on a cluster and RPBE and ωB97M-V on a cluster": {"on_each_member's_sign": {"agree": 2, "disagree": 0}, "on_each_pair's_order": {"agree": 0, "disagree": 0, "too_close_to_tell": 1}}, "all methods": {"on_each_member's_sign": {"agree": 2, "disagree": 0}, "on_each_pair's_order": {"agree": 0, "disagree": 0, "too_close_to_tell": 1}}, "HSE06-D3(BJ) against r²SCAN+rVV10": {"on_each_member's_sign": {"agree": 2, "disagree": 0}, "on_each_pair's_order": {"agree": 0, "disagree": 0, "too_close_to_tell": 1}, "mean_difference": 0.045, "mean_absolute_difference_as_percent_of_the_mean_size": 3.3, "mean_absolute_difference_in_changes_between_members_as_percent_of_their_mean_size": null}, "rev-vdW-DF2 against r²SCAN+rVV10": {"on_each_member's_sign": {"agree": 2, "disagree": 0}, "on_each_pair's_order": {"agree": 0, "disagree": 0, "too_close_to_tell": 1}, "mean_difference": 0.07, "mean_absolute_difference_as_percent_of_the_mean_size": 5.1, "mean_absolute_difference_in_changes_between_members_as_percent_of_their_mean_size": null}, "CCSD(T) on a cluster against r²SCAN+rVV10": {"on_each_member's_sign": {"agree": 2, "disagree": 0}, "on_each_pair's_order": {"agree": 0, "disagree": 0, "too_close_to_tell": 1}, "mean_difference": 0.065, "mean_absolute_difference_as_percent_of_the_mean_size": 4.7, "mean_absolute_difference_in_changes_between_members_as_percent_of_their_mean_size": null}, "RPBE against r²SCAN+rVV10": {"on_each_member's_sign": {"agree": 2, "disagree": 0}, "on_each_pair's_order": {"agree": 0, "disagree": 0, "too_close_to_tell": 1}, "mean_difference": 0.09, "mean_absolute_difference_as_percent_of_the_mean_size": 6.6, "mean_absolute_difference_in_changes_between_members_as_percent_of_their_mean_size": null}, "ωB97M-V on a cluster against r²SCAN+rVV10": {"on_each_member's_sign": {"agree": 2, "disagree": 0}, "on_each_pair's_order": {"agree": 0, "disagree": 0, "too_close_to_tell": 1}, "mean_difference": 0.045, "mean_absolute_difference_as_percent_of_the_mean_size": 3.3, "mean_absolute_difference_in_changes_between_members_as_percent_of_their_mean_size": null}}}]}